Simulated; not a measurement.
{"formula": "AgBSe2", "space_group": "I-42d", "property": "phonon spectrum", "method": {"name": "harmonic phonons by finite displacements in r²SCAN", "program": "The DFT code for the forces and phonopy 4.13 for the interpolation, with our own scripts for the force constants and sums", "known_error": "In our tests of r²SCAN on insulators without moments, the highest optical frequency at Γ, without any longitudinal shift, was typically 1.3% from the measured one (91 crystals) and the entropy at 298 K 1.2% (62), with nine in ten within about 6 and 4%, but one soft polar mode was 30% too low."}, "notes": ["The force constants are from frozen waves at 4 distinct wavevectors, on a superlattice that is at least 11 Å across.", "The LO–TO splitting is from Born charges and ε∞ found by perturbation theory with r²SCAN.", "The optical frequencies at Γ are without the shift of the longitudinal modes.", "The sums over the modes are given whether or not the crystal survives to each temperature, and leave out anharmonicity and thermal expansion.", "An instability between the calculated wavevectors could be missed, as could a weak one to a uniform strain.", "The Debye temperature is that of a Debye spectrum with the same mean frequency, and can lie far from the usual one, which rests on the sound waves.", "Wavevectors q are in the reciprocal axes of the conventional cell.", "The remaining notes are on the crystal's structure and ground state.", "r²SCAN puts Cu's and Ag's filled d levels too high, so such a compound's gap is typically 0.6 to 1.1 eV too narrow, and can close."], "caution": "Some of these results are doubtful; see the notes after them.", "structure": {"cell": {"a": 5.79, "c": 9.119}, "sites": [["Ag", "4a", 0, 0, 0], ["B", "4b", 0, 0, 0.5], ["Se", "8d", 0.3302, 0.25, 0.125]], "relaxed_in": "r²SCAN", "starting_structure": "a calculated one from the Alexandria database"}, "values": {"has_imaginary_modes": false, "highest_frequency_cm-1": 616, "optical_frequencies_at_gamma_cm-1": [27, 27, 59, 80, 112, 112, 160, 160, 168, 193, 201, 209, 209, 227, 245, 444, 491, 491, 539, 578, 578], "highest_longitudinal_frequency_at_gamma_cm-1": 596, "frequencies_at_zone_boundary_cm-1": {"q = (1/2, 0, 1/2)": [26, 45, 54, 55, 68, 77, 102, 114, 140, 141, 149, 159, 162, 190, 198, 222, 227, 246, 466, 483, 522, 549, 557, 604], "q = (0, 0, 1)": [27, 27, 58, 58, 64, 64, 137, 137, 149, 149, 159, 159, 173, 173, 180, 180, 235, 235, 481, 481, 503, 503, 616, 616], "q = (1/2, 1/2, 0)": [44, 44, 52, 52, 56, 56, 120, 120, 152, 152, 159, 159, 167, 167, 207, 207, 240, 240, 491, 491, 554, 554, 561, 561]}, "dispersion_cm-1": {"(ζ, 0, 0)": {"ζ = 0": [0, 0, 0, 27, 28, 59, 80, 112, 119, 160, 160, 168, 193, 201, 209, 209, 227, 245, 444, 491, 499, 539, 578, 596], "ζ = 1/4*": [18, 33, 35, 46, 55, 68, 92, 110, 113, 147, 154, 162, 192, 193, 209, 215, 229, 246, 448, 490, 513, 536, 572, 599], "ζ = 1/2*": [41, 45, 48, 56, 68, 78, 112, 117, 121, 140, 145, 147, 184, 188, 202, 220, 226, 245, 463, 488, 517, 549, 558, 606], "ζ = 3/4*": [37, 43, 56, 57, 64, 68, 117, 137, 138, 145, 152, 159, 172, 177, 190, 199, 233, 239, 480, 489, 507, 510, 599, 613], "ζ = 1": [27, 27, 58, 58, 64, 64, 137, 137, 149, 149, 159, 159, 173, 173, 180, 180, 235, 235, 481, 481, 503, 503, 616, 616]}, "(ζ, ζ, 0)": {"ζ = 0": [0, 0, 0, 27, 28, 59, 80, 112, 119, 160, 160, 168, 193, 201, 209, 209, 227, 245, 444, 491, 499, 539, 578, 596], "ζ = 1/8*": [4, 22, 35, 38, 44, 62, 86, 113, 113, 152, 157, 168, 190, 200, 203, 216, 229, 246, 446, 492, 505, 537, 579, 593], "ζ = 1/4*": [22, 38, 44, 46, 69, 73, 105, 107, 113, 145, 151, 163, 181, 191, 201, 225, 229, 245, 457, 496, 520, 535, 580, 585], "ζ = 3/8*": [38, 46, 47, 48, 64, 66, 115, 117, 135, 150, 153, 157, 174, 176, 200, 221, 234, 243, 475, 497, 540, 541, 571, 575], "ζ = 1/2": [44, 44, 52, 52, 56, 56, 120, 120, 152, 152, 159, 159, 167, 167, 207, 207, 240, 240, 491, 491, 554, 554, 561, 561]}, "(0, 0, ζ)": {"ζ = 0": [0, 0, 0, 27, 27, 59, 82, 112, 112, 160, 160, 168, 196, 201, 209, 209, 227, 245, 471, 491, 491, 539, 578, 578], "ζ = 1/4": [5, 5, 33, 37, 37, 59, 85, 114, 114, 159, 159, 167, 189, 205, 205, 209, 223, 245, 473, 489, 489, 536, 584, 584], "ζ = 1/2*": [15, 15, 51, 51, 53, 58, 100, 121, 121, 158, 158, 164, 182, 195, 195, 211, 218, 244, 480, 485, 485, 528, 599, 599], "ζ = 3/4*": [24, 24, 58, 58, 61, 61, 126, 131, 131, 157, 157, 160, 178, 182, 182, 194, 227, 241, 482, 482, 491, 517, 612, 612], "ζ = 1": [27, 27, 58, 58, 64, 64, 137, 137, 149, 149, 159, 159, 173, 173, 180, 180, 235, 235, 481, 481, 503, 503, 616, 616]}}, "density_of_states": {"bin_width_cm-1": 40, "percent_of_modes": [5, 20, 7, 16, 12, 11, 4, 0, 0, 0, 0, 3, 8, 6, 6, 2]}, "mean_frequency_cm-1": 231, "mean_frequency_by_element_cm-1": {"Ag": 76, "B": 506, "Se": 172}, "debye_temperature_of_the_mean_frequency_K": 444, "widest_gap_cm-1": 197, "branch_groups": [{"branches": 18, "range_cm-1": [0, 247], "kinetic_energy_percent": {"Se": 65, "Ag": 33}}, {"branches": 6, "range_cm-1": [444, 616], "kinetic_energy_percent": {"B": 94}}], "zero_point_energy_meV_per_atom": 43.0, "vibrational_free_energy_meV_per_atom": {"50 K": 42, "100 K": 37, "200 K": 17, "298 K": -12, "600 K": -142, "1000 K": -373}, "vibrational_entropy_J_per_K_mol_atoms": {"50 K": 5.6, "100 K": 13.1, "200 K": 24.6, "298 K": 32.7, "600 K": 48.8, "1000 K": 61.3}, "isochoric_heat_capacity_J_per_K_mol_atoms": {"50 K": 7.9, "100 K": 13.8, "200 K": 19.2, "298 K": 21.7, "600 K": 24.0, "1000 K": 24.6}, "isochoric_specific_heat_at_298_K_J_per_g_K": 0.313, "mean_on_site_force_constant_N_per_m": {"Ag": 50, "B": 171, "Se": 172}, "rms_displacement_along_one_axis_at_298_K_Å": null, "rms_displacement_along_one_axis_at_0_K_Å": null, "rms_displacement_by_axis_at_298_K_Å": null}, "ground_state": {"method": "r²SCAN", "program": "dft", "energy_above_hull_meV_per_atom": 54, "magnetic_order": "none"}, "notes_on_the_results": {"notes": ["No mode is imaginary at the wavevectors that were calculated. Between them the interpolation dips to 7i cm⁻¹ in a few modes, which is probably its own error. Calculated directly at q = (0, 0, 1/4), where it gave 4i, the lowest mode is 5 cm⁻¹.", "The zone's boundary is listed only where a wave doubles the cell. The softest mode there has 56% of its kinetic energy on Ag and 42% on Se.", "The displacements are unsettled and may be far off, and the sums at 50 to 200 K are less sure than the rest, since they rest on the longest waves, which the interpolation makes too soft.", "The dispersion's lines are in the reciprocal axes of the conventional cell, and run from Γ up to the wave that doubles the primitive cell. A point with * is interpolated, which is least sure for the lowest branches, and can make a real mode imaginary. At ζ = 0 the longitudinal modes have their shift for that direction. Here the interpolation may well make the lowest modes too soft."]}, "run_times": {"this_property": ["r²SCAN single point, 10 runs (8 atoms): from 14 s to 43 s (both of those: 6×6×6 k-mesh) on 4 vCPUs (AMD EPYC), summing to 4.8 min.", "r²SCAN single point, 27 runs: from 15 s (16 atoms, 108 k-points) to 2.0 min (64 atoms, 32 k-points) on 16 vCPUs (AMD EPYC), summing to 15 min.", "r²SCAN DFPT permittivity and Born charges with their ground state (8 atoms, 5×5×5 k-mesh, further k-points of its own for the field's response): 13 s on 16 vCPUs (AMD EPYC).", "phonopy, phonon spectrum and thermal properties from given force constants (8 atoms): 2 s on 4 vCPUs (AMD EPYC).", "phonopy, phonon density of states from given force constants (8 atoms): 1 s on 4 vCPUs (AMD EPYC).", "phonopy, phonon dispersion from given force constants (8 atoms): 2 s on 4 vCPUs (AMD EPYC).", "Together these used 4.4 vCPU-hours."]}}